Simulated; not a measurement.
{"formula": "Mg2Si", "space_group": "Pnma", "property": "Seebeck coefficient against doping and temperature", "of": {"carriers": "electrons"}, "method": {"name": "Boltzmann equation at a constant relaxation time, on r²SCAN's bands with spin–orbit coupling", "program": "The DFT code and BoltzTraP2 26.3.1", "known_error": "In our tests on six undoped semimetals at 300 K, it had the wrong sign in four, and missed the measured coefficients by 9 to 177 μV/K. In later tests with the DFT code on ScAs and WSi₂, whose bands overlap by over 1 eV, it had the right signs, and missed their small coefficients by up to 7 μV/K. Our only test on a doped crystal whose bands overlap by over 0.1 eV in r²SCAN was Cu₃SbSe₄, which is really a semiconductor, and there it missed measured coefficients by up to 340 μV/K."}, "notes": ["Each mass is that of one parabolic band with as many electrons and the same conductivity or Seebeck coefficient. Those are of the electrons alone, and count the undoped crystal's own among them.", "The values without an axis are for grains of all orientations side by side.", "While one sign of carrier conducts, the coefficient depends on how the relaxation time changes with energy, and not on its length. The second set of values has scattering in proportion to the density of states, which in doped crystals missed measurements by more, nearly always falling short, and sometimes had the wrong sign. Among undoped semimetals it had the measured sign in CoSi, NbP, NbAs, TaAs and ScAs, but on r²SCAN's bands not in Fe₂VAl.", "Doping only moves the Fermi level in the static crystal's bands, which is crude at 10²¹ per cm³. Phonon drag and polarons are left out, and whether the crystal can be so doped or so heated isn't calculated."], "caution": "Some of these results are doubtful; see the notes after them.", "values": {"net_doping_per_cm3": [1e+18, 1e+19, 1e+20, 1e+21], "seebeck_coefficient_microvolt_per_K": {"300 K": [7, 7, 5, -14], "600 K": [9, 9, 6, -22], "900 K": [10, 10, 6, -26]}, "seebeck_coefficient_with_scattering_by_density_of_states_microvolt_per_K": {"300 K": [-9, -9, -7, -3], "600 K": [-13, -13, -13, -5], "900 K": [-14, -14, -14, -11]}, "seebeck_coefficient_by_axis_microvolt_per_K": {"a": {"300 K": [-3, -3, -4, -9], "600 K": [-6, -6, -8, -16], "900 K": [-7, -7, -9, -20]}, "b": {"300 K": [20, 20, 18, -16], "600 K": [33, 33, 29, -23], "900 K": [38, 37, 33, -24]}, "c": {"300 K": [5, 5, 3, -18], "600 K": [1, 0, -3, -30], "900 K": [-4, -5, -8, -36]}}, "conductivity_over_relaxation_time_1e18_per_ohm_m_s": {"300 K": [100, 100, 99, 110], "600 K": [100, 100, 100, 120], "900 K": [110, 110, 110, 120]}, "conductivity_over_relaxation_time_by_axis_1e18_per_ohm_m_s": {"a": {"300 K": [120, 120, 120, 150], "600 K": [130, 130, 130, 150], "900 K": [130, 130, 140, 150]}, "b": {"300 K": [100, 100, 100, 95], "600 K": [110, 110, 110, 100], "900 K": [120, 120, 120, 120]}, "c": {"300 K": [71, 71, 70, 90], "600 K": [75, 75, 75, 91], "900 K": [81, 81, 81, 95]}}, "undoped_seebeck_coefficient_microvolt_per_K": {"300 K": 7, "600 K": 10, "900 K": 10}, "undoped_seebeck_coefficient_with_scattering_by_density_of_states_microvolt_per_K": {"300 K": -9, "600 K": -13, "900 K": -14}, "undoped_seebeck_coefficient_by_axis_microvolt_per_K": {"a": {"300 K": -3, "600 K": -6, "900 K": -7}, "b": {"300 K": 20, "600 K": 33, "900 K": 38}, "c": {"300 K": 5, "600 K": 1, "900 K": -4}}, "undoped_conductivity_over_relaxation_time_1e18_per_ohm_m_s": {"300 K": 100, "600 K": 100, "900 K": 110}, "undoped_conductivity_over_relaxation_time_by_axis_1e18_per_ohm_m_s": {"a": {"300 K": 120, "600 K": 130, "900 K": 130}, "b": {"300 K": 100, "600 K": 110, "900 K": 120}, "c": {"300 K": 71, "600 K": 75, "900 K": 81}}, "undoped_carriers_of_each_sign_per_cm3": {"300 K": 6e+20, "600 K": 6.4e+20, "900 K": 7.1e+20}, "fermi_level_above_the_conduction_band_bottom_eV": {"300 K": [0.62, 0.62, 0.64, 0.8], "600 K": [0.63, 0.63, 0.64, 0.79], "900 K": [0.64, 0.64, 0.65, 0.79]}, "conductivity_mass_in_electron_masses": {"300 K": [0.28, 0.28, 0.28, 0.3], "600 K": [0.29, 0.29, 0.29, 0.32], "900 K": [0.3, 0.3, 0.3, 0.34]}, "seebeck_mass_in_electron_masses": {"300 K": [0.44, 0.44, 0.48, 0.79], "600 K": [0.52, 0.52, 0.55, 0.76], "900 K": [0.57, 0.57, 0.59, 0.75]}, "highest_power_factor_over_relaxation_time_1e10_W_per_m_K2_s": {"300 K": 2.1, "600 K": 5.6, "900 K": 7.9}, "doping_at_that_power_factor_per_cm3": {"300 K": 1e+21, "600 K": 1e+21, "900 K": 1e+21}, "seebeck_coefficient_at_that_power_factor_microvolt_per_K": {"300 K": -14, "600 K": -22, "900 K": -26}, "overlap_of_these_bands_eV": 0.92}, "structure": {"cell": {"a": 6.993, "b": 4.197, "c": 7.99}, "sites": [["Mg", "4c", 0.0318, 0.25, 0.166], ["Mg", "4c", 0.1402, 0.25, 0.5613], ["Si", "4c", 0.253, 0.25, 0.876]], "relaxed_in": "r²SCAN", "starting_structure": "a calculated one from the Open Quantum Materials Database"}, "ground_state": {"method": "r²SCAN", "program": "dft", "energy_above_hull_meV_per_atom": 89, "magnetic_order": "none"}, "notes_on_the_results": {"notes": ["The undoped crystal's own electrons and holes change the coefficient by 10 μV/K or more up to 10²⁰ per cm³ at 300 K, up to 10²¹ at 600 K and up to 10²¹ at 900 K, and the second set's often at heavier doping and lower temperature too. Those values, of which some even have their sign reversed, hang on the overlap, and on giving electrons and holes the same relaxation time. r²SCAN can close a real gap.", "The bands have an overlap of 0.92 eV, against an overlap of 0.93 eV without spin–orbit coupling. A narrow gap or an overlap can change much with the method, and these results with it.", "Within 0.3 eV of their bottom, the conduction bands have minima at a point near k = (0, 0.4, 0) (2 valleys). Here k is in the reciprocal axes of the conventional cell. Valleys with a barrier of under 15 meV between them count as one.", "BoltzTraP2 interpolated the bands from 761 k-points that symmetry leaves distinct, and misses further points in and around the overlap by about 10 meV.", "If the real crystal has a gap, even HSE06 may leave it too narrow or closed, since the structure was relaxed without one, which can move the bonds that set it.", "The undoped values hang on the overlap, and the coefficient above all on the assumption that electrons and holes have the same relaxation time. At 300, 600 and 900 K the two sets disagree even in its sign, so the bands alone don't settle it.", "The highest power factor is sought among the dopings of 10¹⁷ to 10²¹ per cm³ that give the coefficient the carriers' own sign, and leave the Fermi level within 0.5 eV of the overlap. At 300, 600 and 900 K it is still rising at one of those limits. At 300, 600 and 900 K its coefficient is under 100 μV/K in size, so the carriers' own conduction of heat would leave a poor thermoelectric.", "The remaining notes are on the crystal's structure and ground state.", "The crystal lies 89 meV per atom above another structure of this formula, a measured one (COD 1537740) in space group Fm-3m."]}, "run_times": {"this_property": ["r²SCAN+SOC single point with band energies, 4 runs (12 atoms, 224 k-points): from 31 s (bands at 40 k-points) to 41 s (bands at 244 k-points) on 16 vCPUs, summing to 2.5 min.", "BoltzTraP2, band interpolation and Boltzmann transport (12 atoms, 12 bands, 761 irreducible k-points): 17 s on 4 vCPUs (Intel Xeon).", "BoltzTraP2, band interpolation and search for valleys (12 atoms, 12 bands, 761 irreducible k-points): 18 s on 4 vCPUs (Intel Xeon).", "Together these used 43 vCPU-minutes."]}}